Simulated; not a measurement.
{"material": "amorphous Zr₄₁Hf₃₇Ge₂₂ oxide", "nominal_atomic_percent": {"Ge": 7.33, "Hf": 12.33, "O": 66.67, "Zr": 13.67}, "how_its_cells_were_made": "The learned potential PET-MAD-S 1.6 cooled 6 melts of about 100 atoms (starting temperature 4000 to 4400 K) at 87 to 97 K/ps, with its pressure corrected to DFT's, to 45% of their starting temperature, and then to 300 K in a few ps. VASP, in r²SCAN+rVV10 without spin, then relaxed each glass's atoms and volume at 0 K. Springs kept the hot anions from pairing. So fast a quench leaves more disorder than a real glass has, and the composition may really crystallise or unmix.", "cell": "Number 4 of 6. One cell's values scatter about the glass's.", "atoms_in_the_cell": {"Ge": 7, "Hf": 12, "O": 66, "Zr": 14}, "structure": {"method": "A learned potential's quench, last relaxed in r²SCAN+rVV10 by our DFT code.", "cubic_cell_side_angstrom": 10.803, "positions_angstrom": {"Ge": [[8.87, 3.06, 8.28], [2.92, 0.68, 8.84], [8.9, 3.78, 3.54], [1.52, 6.36, 9.26], [1.05, 0.99, 1.43], [4.55, 8.22, 3.37], [8.11, 10.66, 7.82]], "Hf": [[3.71, 9.41, 6.95], [2.41, 5.71, 5.81], [0.69, 0.29, 6.82], [5.99, 5.41, 2.63], [2.51, 5.68, 2.37], [8.92, 0.61, 0.15], [1.37, 8.54, 4.79], [9.23, 7.46, 3.72], [3.99, 2.53, 1.12], [4.58, 3.39, 4.73], [7.24, 1.79, 5.55], [6.74, 8.59, 5.76]], "O": [[4.37, 6.74, 2.41], [2.27, 10.33, 5.66], [3.21, 6.61, 9.54], [2.06, 6.76, 4.08], [1.27, 5.77, 7.58], [7.9, 8.76, 7.68], [8.17, 7.65, 10.08], [0.76, 4.41, 5.48], [0.64, 7.79, 9.82], [9.48, 7.47, 1.58], [5.72, 8.15, 10.65], [5.34, 8.37, 7.41], [2.53, 7.79, 6.35], [10.47, 7.04, 5.32], [7.69, 10.68, 9.49], [0.01, 8.84, 3.2], [1.71, 1.73, 7.97], [8.44, 1.67, 7.3], [5.61, 1.5, 4.31], [9.79, 6.68, 8.1], [0.14, 1.75, 10.78], [2.07, 2.41, 1.86], [4.51, 0.83, 2.16], [8.11, 0.9, 3.9], [6.02, 4.89, 4.54], [5.35, 3.08, 10.51], [10.62, 9.79, 5.5], [2.85, 1.57, 10.33], [1.33, 0.7, 3.35], [6.16, 5.34, 0.59], [7.1, 10.68, 6.36], [2.03, 10.01, 8.26], [3.39, 4.59, 0.87], [2.89, 4.44, 4.05], [2.99, 2.07, 4.87], [8.4, 3.52, 5.19], [10.53, 3.53, 8.12], [3.0, 3.92, 9.04], [4.77, 10.0, 5.29], [0.1, 1.57, 5.42], [1.78, 10.26, 0.94], [8.16, 4.49, 7.6], [5.75, 9.24, 2.56], [7.37, 1.62, 1.19], [5.85, 5.75, 8.53], [0.78, 5.05, 10.24], [3.02, 9.11, 3.45], [7.3, 6.92, 2.75], [5.93, 3.05, 6.38], [8.13, 8.96, 4.36], [1.32, 6.96, 1.39], [9.98, 9.67, 10.56], [8.41, 2.45, 9.84], [9.91, 10.4, 7.95], [10.19, 0.27, 1.85], [7.53, 6.68, 6.05], [9.48, 5.42, 3.29], [7.85, 10.02, 1.4], [0.86, 4.54, 2.39], [7.5, 3.87, 2.48], [8.95, 4.69, 0.31], [5.29, 7.54, 4.78], [10.12, 2.59, 3.17], [4.38, 0.24, 8.05], [4.16, 4.93, 6.29], [4.89, 3.54, 2.67]], "Zr": [[4.4, 4.99, 9.92], [7.29, 8.14, 1.11], [0.46, 8.81, 1.07], [6.36, 5.1, 6.57], [1.27, 3.11, 9.5], [10.07, 5.46, 6.67], [10.11, 0.25, 3.93], [10.39, 5.59, 1.21], [9.66, 8.45, 8.94], [7.29, 3.58, 0.43], [6.45, 7.65, 8.95], [6.55, 0.39, 2.57], [1.23, 2.99, 4.0], [3.57, 0.32, 4.07]]}}, "density": {"method": "The volume that VASP's r²SCAN+rVV10 gave after the learned potential's quench.", "known_error": "It was 4% from the measured density (root mean square) in 45 oxide glasses and dense films.", "g_per_cm3": 6.56}, "thermal_conductivity": {"method": "Calculated by the harmonic theory of Allen and Feldman, in r²SCAN+rVV10 without spin, by our plane-wave PAW DFT code. That relaxed the cell's atoms again at its volume, to 0.003 eV/Å, and found its force constants by perturbation theory, at 500 eV and Γ. They were interpolated to 4×4×4 wavevectors, with the long-ranged forces of the Born charges. A mode's diffusivity sums its couplings to the others by the heat flux, and we gave that sum's delta function a Gaussian's standard deviation of 1.2 meV, which is four spacings of the lower half of the modes. The modes have Bose–Einstein statistics, and the structure is frozen at every temperature. Anharmonicity, the long free paths of sound waves, any electrons' heat and a film's interfaces are left out.", "known_error": "It usually reads low, and it failed its check on films. For about 55 bulk oxide glasses at room temperature, it gave a median 0.8 of the measured value, and 0.65 to 1.1 for eight in ten. About a quarter of those were measured as diffusivities, which we multiplied by our own heat capacities. For 19 oxide and nitride films the median was 0.8 too, but that range was 0.5 to 1.6, and it predicted the changes between one laboratory's films no better than assuming none. In–Zn and In–Ga–Zn oxides read 0.45 to 0.75, and no oxide of Hf or Zr could be checked. Other temperatures are nearly unchecked, and the cold values can be much lower still, as Si₃N₄'s was at 100 K.", "at_300_k_w_per_m_k": 0.82, "along_x_y_and_z_at_300_k_w_per_m_k": [0.789, 0.868, 0.804], "by_temperature_w_per_m_k": {"100 K": 0.399, "150 K": 0.557, "200 K": 0.675, "250 K": 0.759, "300 K": 0.82, "400 K": 0.897, "500 K": 0.94, "600 K": 0.966}}, "dielectric_response": {"method": "Perturbation theory in r²SCAN+rVV10 by our DFT code, on a shifted 2×2×2 mesh, with the ions' part from the harmonic modes at Γ. One soft mode can dominate that part in a cell.", "known_error": "These weren't themselves checked against measurements. In 356 oxide cells both constants were a median 2% above those of a method in VASP, whose static constant erred by about 25% against measured oxides. That one was 1.6 to 1.8 times too high for five of nine films with much La or Zr, and only 0.4 to 0.6 of the four highest measured constants, those of Nb₂O₅, SrTa₂O₆, LaLuO₃ and a bismuth borate.", "electronic_dielectric_constant": 4.16, "static_dielectric_constant": 16.9, "mean_born_charges_e": {"Ge": 3.58, "Hf": 4.94, "O": -2.36, "Zr": 5.1}}, "run_times": ["r²SCAN+rVV10 relaxation, perturbation theory with a field and Allen–Feldman sums in our DFT code (99 atoms): 650 s on 16 vCPUs (AMD EPYC)."]}